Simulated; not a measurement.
{"conductor": "NiSi2 (fluorite)", "space_group": "Fm-3m (225)", "shape": "a free-standing (111) film with both faces ending in Si that, as cut, lies 0.78 Å above the next layer, of Ni", "atoms_in_the_bare_cut's_repeat": "Ni10Si20", "nominal_thickness_nm_at_r²SCAN's_lattice": 3.11, "series": ["The (111) films of NiSi2 (fluorite) with both faces ending in Si that, as cut, lies 0.78 Å above the next layer, of Ni", "Conductors' bare films of about 3 nm in thickness"], "about": "The ballistic conductance counts the channels that are open along the current, with the atoms at rest. It's the most that this perfect periodic structure could pass, with ideal contacts, and isn't a resistivity: a real line conducts far less once it's longer than a mean free path, and roughness can scatter its surface's states most.", "method": "Plane-wave PAW DFT in VASP, in r²SCAN, PBEsol and RPBE, at 450 eV, with the datasets Si and Ni, about 15 Å of vacuum and no dipole correction. The structure is r²SCAN's, and in PBEsol and RPBE it's scaled evenly to that method's own bulk volume, without being relaxed again. The self-consistent run, which gives the work function, has a Gaussian smearing of 0.06 eV, and k-points that span 60 Å or more. In its fixed potential we took the bands and their slopes at 61 k-points in r²SCAN. Our own script then continued each level linearly across its cell of that mesh, found the chemical potential at 300 K, and averaged the number of open channels over the electrons' energies. The bulk's values are calculated likewise, along the same direction. The nominal thickness is that of a layer that holds the conductor's atoms at the bulk's mean volume for an atom. The excess energy is at 0 K, over as much of the bulk crystal as its atoms make. 1 fΩ m² is 10⁻¹⁵ Ω m², and one quantum is 77.5 µS.", "structure_found_by": "It's a flat cut through the crystal. It keeps r²SCAN's bulk lattice along its plane, in the shortest repeat. PBEsol relaxed all its atoms, both as cut and from a shaken start with no symmetry. The shaken one ended no lower, to within 9 meV, so r²SCAN then relaxed the other. Longer repeats and other packings weren't searched, so it needn't be the lowest form, and a real film might reconstruct or break up. r²SCAN's relaxation has 0.1 eV of smearing, and k-points that span 40 Å or more. With those it also tried a start with parallel moments and one with mixed signs. No moment of 0.1 μB stayed that lowers the cell by 3 meV, so the final runs start with no spin.", "tests": "Our sums gave free electrons' exact conductance within 1% in one, two and three dimensions, but they can miscount at a node or a small gap, usually upwards, unless the mesh there is very fine. Several metals' bulk conductances are within about 1% of those that a second code, our DFT code, gave by another method, and CoSi's and CuAl2's within 3%. A finer mesh moved most tested bulks' by at most about 1%. In seven films, of Cu, Ru, Mo, NiAl, MoP, CoSi and NbAs, a cutoff of 600 eV, 5 Å more vacuum, denser k-points or a finer mesh for the bands moved r²SCAN's conductance by at most 1.1%, its excess energy by 0.4% and its work function by 0.03 eV (0.7%). ", "lab_check": "The conductance hasn't been checked against measurements. The work functions missed our check, on 24 clean faces of ten elements, in films of 1.5 nm or more, against Derry, Kern and Worth's recommended values (as arXiv:1902.07811 quotes them). On average r²SCAN's were 0.28 eV (5.9%) off, PBEsol's 0.20 eV (4.2%) and RPBE's 0.41 eV (8.7%), mostly too low, where our mark was 5%. Their changes between faces were 38 to 43% off, against a mark of 35%, though about 89% had the right sign.", "results": {"r²SCAN": {"ballistic_conductance_along": {"[10-1]": {"in_quanta_of_2e2_over_h_per_nm_of_width": 18.5, "per_area_of_the_cross_section_per_fOhm_m2": 0.462, "the_bulk's_per_fOhm_m2": 0.551, "over_the_bulk's": 0.838, "quanta_with_the_chemical_potential_shifted_by_eV": {"-0.2": 16.3, "-0.1": 17.8, "+0.1": 19.2, "+0.2": 20.4}, "conductivity_over_the_bulk's_if_all_states_had_one_lifetime": 0.686}, "[1-21]": {"in_quanta_of_2e2_over_h_per_nm_of_width": 18.6, "per_area_of_the_cross_section_per_fOhm_m2": 0.463, "the_bulk's_per_fOhm_m2": 0.572, "over_the_bulk's": 0.81, "quanta_with_the_chemical_potential_shifted_by_eV": {"-0.2": 16.1, "-0.1": 17.7, "+0.1": 19.5, "+0.2": 20.8}, "conductivity_over_the_bulk's_if_all_states_had_one_lifetime": 0.686}}, "density_of_states_at_the_chemical_potential_per_eV_and_atom_of_the_conductor": 0.27, "the_bulk's_density_of_states": 0.272, "work_function_eV": 4.65, "excess_energy_eV_per_atom": 0.06, "excess_energy_per_nominal_surface_J_m2": 1.14}, "PBEsol": {"lengths_scaled_by": 1.0016, "ballistic_conductance_along": {"[10-1]": {"in_quanta_of_2e2_over_h_per_nm_of_width": 19.2, "per_area_of_the_cross_section_per_fOhm_m2": 0.477, "the_bulk's_per_fOhm_m2": 0.584, "over_the_bulk's": 0.817, "quanta_with_the_chemical_potential_shifted_by_eV": {"-0.2": 17.7, "-0.1": 18.9, "+0.1": 20.2, "+0.2": 22.5}, "conductivity_over_the_bulk's_if_all_states_had_one_lifetime": 0.66}, "[1-21]": {"in_quanta_of_2e2_over_h_per_nm_of_width": 19.4, "per_area_of_the_cross_section_per_fOhm_m2": 0.482, "the_bulk's_per_fOhm_m2": 0.608, "over_the_bulk's": 0.792, "quanta_with_the_chemical_potential_shifted_by_eV": {"-0.2": 17.8, "-0.1": 18.9, "+0.1": 20.6, "+0.2": 22.9}, "conductivity_over_the_bulk's_if_all_states_had_one_lifetime": 0.66}}, "density_of_states_at_the_chemical_potential_per_eV_and_atom_of_the_conductor": 0.289, "the_bulk's_density_of_states": 0.29, "work_function_eV": 4.59, "excess_energy_eV_per_atom": 0.064, "excess_energy_per_nominal_surface_J_m2": 1.23}, "RPBE": {"lengths_scaled_by": 1.0172, "ballistic_conductance_along": {"[10-1]": {"in_quanta_of_2e2_over_h_per_nm_of_width": 19.6, "per_area_of_the_cross_section_per_fOhm_m2": 0.481, "the_bulk's_per_fOhm_m2": 0.595, "over_the_bulk's": 0.807, "quanta_with_the_chemical_potential_shifted_by_eV": {"-0.2": 18.5, "-0.1": 20.0, "+0.1": 20.6, "+0.2": 23.2}, "conductivity_over_the_bulk's_if_all_states_had_one_lifetime": 0.652}, "[1-21]": {"in_quanta_of_2e2_over_h_per_nm_of_width": 19.9, "per_area_of_the_cross_section_per_fOhm_m2": 0.488, "the_bulk's_per_fOhm_m2": 0.62, "over_the_bulk's": 0.787, "quanta_with_the_chemical_potential_shifted_by_eV": {"-0.2": 18.6, "-0.1": 20.3, "+0.1": 20.9, "+0.2": 23.4}, "conductivity_over_the_bulk's_if_all_states_had_one_lifetime": 0.652}}, "density_of_states_at_the_chemical_potential_per_eV_and_atom_of_the_conductor": 0.3, "the_bulk's_density_of_states": 0.3, "work_function_eV": 4.5, "excess_energy_eV_per_atom": 0.048, "excess_energy_per_nominal_surface_J_m2": 0.89}}, "agreement_on_the_conductance_per_area": {"[10-1]": {"range_across_methods_as_percent_of_their_mean": 4, "it_is": "below the bulk's in every method"}, "[1-21]": {"range_across_methods_as_percent_of_their_mean": 5, "it_is": "below the bulk's in every method"}}, "inside_the_film": {"about": "In r²SCAN. The shares of the conductance along [10-1] weigh each state by its projections on the atoms' spheres, which favour d orbitals.", "layers": 30, "spacings_of_the_top_layers_in_the_bulk_and_here_A": [[0.777, 0.708], [0.777, 0.696], [1.554, 1.588]], "percent_of_the_conductance_by_layer_from_the_top": [["Si", 2.9], ["Ni", 6.8], ["Si", 1.1], ["Si", 1.5], ["Ni", 5.5], ["Si", 1.7], ["Si", 1.8], ["Ni", 6.7], ["Si", 2.0], ["Si", 1.9], ["Ni", 6.6], ["Si", 1.9], ["Si", 1.8], ["Ni", 6.2], ["Si", 1.8], ["Si", 1.8], ["Ni", 6.2], ["Si", 1.8], ["Si", 1.9], ["Ni", 6.6], ["Si", 1.9], ["Si", 2.0], ["Ni", 6.7], ["Si", 1.8], ["Si", 1.7], ["Ni", 5.5], ["Si", 1.5], ["Si", 1.1], ["Ni", 6.8], ["Si", 2.9]], "surface_states": {"about": "States with over three quarters of their weight within 5 Å of the outermost atoms. We haven't tested which of them are topological.", "percent_of_the_conductance": 15, "percent_of_the_atoms_that_lie_there": 40}}, "structure_in_r²SCAN": {"repeat_A": [[3.8064, 0.0, 0.0], [1.9032, 3.2965, 0.0]], "currents'_directions": {"[10-1]": [1.0, 0.0, 0.0], "[1-21]": [0.0, -1.0, 0.0]}, "atoms_A": [["Si", 3.806, 2.198, 7.584], ["Ni", 1.903, 1.099, 8.292], ["Si", 0.0, 0.0, 8.988], ["Si", 1.903, 1.099, 10.576], ["Ni", 0.0, 0.0, 11.357], ["Si", 3.806, 2.198, 12.138], ["Si", 0.0, 0.0, 13.686], ["Ni", 3.806, 2.198, 14.471], ["Si", 1.903, 1.099, 15.251], ["Si", 3.806, 2.198, 16.803], ["Ni", 1.903, 1.099, 17.588], ["Si", 0.0, 0.0, 18.36], ["Si", 1.903, 1.099, 19.918], ["Ni", 0.0, 0.0, 20.697], ["Si", 3.806, 2.198, 21.47], ["Si", 0.0, 0.0, 23.03], ["Ni", 3.806, 2.198, 23.803], ["Si", 1.903, 1.099, 24.582], ["Si", 3.806, 2.198, 26.14], ["Ni", 1.903, 1.099, 26.912], ["Si", 0.0, 0.0, 27.697], ["Si", 1.903, 1.099, 29.249], ["Ni", 0.0, 0.0, 30.029], ["Si", 3.806, 2.198, 30.814], ["Si", 0.0, 0.0, 32.362], ["Ni", 3.806, 2.198, 33.143], ["Si", 1.903, 1.099, 33.924], ["Si", 3.806, 2.198, 35.512], ["Ni", 1.903, 1.099, 36.208], ["Si", 0.0, 0.0, 36.916]]}, "run_times": ["r²SCAN relaxation of a bulk crystal, in VASP, 2 runs (3 atoms): 15 to 37 s each on 16 vCPUs (Intel Xeon).", "r²SCAN bands of a bulk crystal, in VASP (3 atoms): 272 s on 32 vCPUs (AMD EPYC).", "PBEsol relaxation of a bulk crystal, in VASP, 2 runs (3 atoms): 10 to 131 s each on 16 vCPUs (AMD EPYC, Intel Xeon).", "PBEsol bands of a bulk crystal, in VASP (3 atoms): 109 s on 32 vCPUs (AMD EPYC).", "RPBE relaxation of a bulk crystal, in VASP, 2 runs (3 atoms): 12 to 18 s each on 16 vCPUs (AMD EPYC).", "RPBE bands of a bulk crystal, in VASP (3 atoms): 127 s on 32 vCPUs (AMD EPYC).", "PBEsol relaxation of a film, in VASP, 2 runs (30 atoms): 198 to 1,053 s each on 32 vCPUs (AMD EPYC).", "r²SCAN relaxation of a film, in VASP (30 atoms): 1,033 s on 32 vCPUs (AMD EPYC).", "r²SCAN single point of a film, in VASP, 2 runs (30 atoms): 1,168 to 1,216 s each on 32 vCPUs (AMD EPYC, Intel Xeon).", "r²SCAN bands of a film, in VASP (30 atoms): 2,562 s on 32 vCPUs (AMD EPYC).", "r²SCAN single point of a bulk crystal, in VASP (3 atoms): 130 s on 16 vCPUs (AMD EPYC).", "PBEsol bands of a film, in VASP (30 atoms): 702 s on 32 vCPUs (AMD EPYC).", "PBEsol single point of a bulk crystal, in VASP (3 atoms): 58 s on 16 vCPUs (AMD EPYC).", "RPBE bands of a film, in VASP (30 atoms): 866 s on 32 vCPUs (AMD EPYC).", "RPBE single point of a bulk crystal, in VASP (3 atoms): 33 s on 16 vCPUs (Intel Xeon)."]}